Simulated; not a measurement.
{"formula": "AgCrO3F", "space_group": "C2/m", "property": "dielectric response", "method": {"name": "r²SCAN perturbation theory, at 0 K", "program": "dft", "known_error": "In our tests against measurements, in r²SCAN, electronic permittivities under 5, in transition metals' compounds, were typically 10% off (4 crystals), and static ones under 20 were 4% off (85, mostly measured at room temperature)."}, "notes": ["The indices and the reflectance, at normal incidence, hold well below the gap and above the vibrations, and the polarisability is by Clausius and Mossotti's relation. A single permittivity is a mean over directions, and the single index and the reflectance follow from the mean electronic permittivity. The principal indices are listed lowest first, and the birefringence is their spread.", "Tensors have x along a and y in the plane of a and b, and a Born tensor is that of the atom at its site's listed position, with a row for each direction of the field. An element's sites are numbered in the structure's order.", "The listed frequencies are harmonic, at Γ and transverse, with each degenerate set given once. Stability away from Γ wasn't calculated.", "The remaining notes are on the crystal's structure and ground state.", "The gap in r²SCAN is typically 20 to 30% too narrow, by our tests."], "caution": "The crystal's structure or ground state is in some doubt; see the notes after the results.", "values": {"static_permittivity": 6.93, "electronic_permittivity": 4.11, "ionic_permittivity": 2.82, "refractive_index": 2.03, "principal_refractive_indices": [1.842, 2.035, 2.19], "birefringence": 0.348, "reflectance_below_the_gap": 0.115, "electronic_polarisability_Å3_per_formula_unit": 10.7, "static_permittivity_tensor": [[7.28, 0, 1.54], [0, 8.12, 0], [1.54, 0, 5.4]], "electronic_permittivity_tensor": [[4.79, 0, 0.1], [0, 4.14, 0], [0.1, 0, 3.4]], "born_charges_e": [{"site": "Ag", "mean": 1.13, "tensor": [[1.14, 0, 0.29], [0, 1.24, 0], [0.21, 0, 1.01]]}, {"site": "Cr", "mean": 2.99, "tensor": [[3.35, 0, 0.1], [0, 2.8, 0], [0.38, 0, 2.83]]}, {"site": "O1", "mean": -1.3, "tensor": [[-2.67, 0, -0.98], [0, -0.56, 0], [-0.37, 0, -0.68]]}, {"site": "O2", "mean": -0.92, "tensor": [[-0.75, -0.78, 0.31], [-0.71, -1.54, 0.36], [-0.07, -0.14, -0.48]]}, {"site": "F", "mean": -0.98, "tensor": [[-0.34, 0, -0.04], [0, -0.41, 0], [-0.09, 0, -2.19]]}], "infrared_active_frequencies_cm-1": [57, 77, 111, 133, 160, 179, 271, 283, 346, 364, 395, 670, 922, 963, 983], "permittivity_that_each_adds": [1.09, 0.77, 0.26, 0.08, 0.08, 0.03, 0.0, 0.01, 0.04, 0.0, 0.01, 0.15, 0.13, 0.07, 0.1], "other_optical_frequencies_cm-1": [43, 62, 66, 86, 87, 117, 120, 133, 164, 272, 300, 356, 384, 398, 669, 937, 956, 986], "highest_polar_longitudinal_frequency_cm-1": 1018}, "structure": {"cell": {"a": 9.501, "b": 7.634, "c": 4.923, "beta": 98.61}, "sites": [["Ag", "4g", 0, 0.2331, 0], ["Cr", "4i", 0.2873, 0, 0.39], ["O", "4i", 0.1197, 0, 0.2633], ["O", "8j", 0.1378, 0.3269, 0.7064], ["F", "4i", 0.3155, 0, 0.7504]], "relaxed_in": "r²SCAN", "starting_structure": "a calculated one from the Open Quantum Materials Database"}, "ground_state": {"method": "r²SCAN", "program": "dft", "energy_above_hull_meV_per_atom": 18, "magnetic_order": "none"}, "notes_on_the_results": {"notes": ["Light that passes straight through the layers has indices of 2.035 and 2.188, which differ by 0.153.", "For a field straight across the layers the static permittivity is 5.40. Of the 2.82 that the ions add to the mean permittivity, 1.09 comes from the vibration at 57 cm⁻¹ (kinetic energy 40% Ag, 37% O, 13% Cr and 10% F), 0.77 from that at 77 cm⁻¹ (47% O, 35% Ag and 13% Cr) and 0.26 from that at 111 cm⁻¹ (50% F, 28% O and 18% Ag). The polar vibrations' mean frequency, weighted by what each adds and taken over inverse squares, is 75 cm⁻¹.", "The lowest optical vibration's kinetic energy is 84% Ag, and the highest one's 67% O and 33% Cr.", "The structure's symmetry forbids piezoelectricity.", "The remaining notes are on the crystal's structure and ground state.", "The crystal's relaxation moved far from the starting structure."]}, "run_times": {"this_property": ["r²SCAN DFPT Γ-point phonons, permittivity and Born charges with their ground state (12 atoms, 90 k-points, further k-points of its own for the field's response): 44 s on 16 vCPUs (Intel Xeon).", "r²SCAN DFPT Γ-point phonons with their ground state (12 atoms, 360 k-points): 2.1 min on 16 vCPUs (Intel Xeon).", "Together these used 45 vCPU-minutes."]}}